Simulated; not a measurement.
{"formula": "SnTeO4", "space_group": "Pnc2", "property": "lattice thermal conductivity", "of": {"temperature_K": 300}, "method": {"name": "harmonic phonons by finite displacements in r²SCAN", "program": "Our DFT code for the forces and phonopy 4.13 for the interpolation, with our own scripts for the force constants and sums", "known_error": "In our tests of r²SCAN, 11 of 136 crystals with a measured structure had an imaginary mode, and in 7 crystals whose lowest mode was at 20i to 73i cm⁻¹, VASP's lay within 9 cm⁻¹ of it."}, "notes": ["The values leave out spin–orbit coupling.", "The remaining notes are on the crystal's structure and ground state.", "The gap in r²SCAN is typically 20 to 30% too narrow, by our tests."], "caution": "Some of these results are doubtful; see the notes after them.", "values": {"conductivity_W_per_m_K": null}, "structure": {"cell": {"a": 5.33, "b": 5.251, "c": 5.706}, "sites": [["Sn", "2a", 0, 0, 0], ["Te", "2b", 0.5, 0, 0.3331], ["O", "4c", 0.165, 0.2403, 0.2724], ["O", "4c", 0.3206, 0.6827, 0.5883]], "relaxed_in": "r²SCAN", "starting_structure": "a calculated one from the Alexandria database"}, "ground_state": {"method": "r²SCAN", "program": "our DFT code", "energy_above_hull_meV_per_atom": 119, "magnetic_order": "none"}, "notes_on_the_results": {"notes": ["No conductivity was calculated, since the Boltzmann equation needs every phonon to be real.", "There are imaginary modes at 3 of the 8 wavevectors that were calculated. The lowest calculated mode is 99i cm⁻¹ at Γ. It has 65% of its kinetic energy on O, 19% on Te and 16% on Sn. O moves furthest. So the crystal would distort at 0 K, unless zero-point motion prevents it. Heat can make such a structure stable, which harmonic phonons can't show."]}, "run_times": {"this_property": ["Our DFT code, r²SCAN single point (12 atoms, 192 k-points): 33 s on 4 vCPUs (Intel Xeon).", "Our DFT code, r²SCAN single point, 85 runs: from 5 s (12 atoms, 192 k-points) to 45 s (24 atoms, 96 k-points) on 16 vCPUs, summing to 30 min.", "Our DFT code, r²SCAN DFPT permittivity and Born charges with their ground state (12 atoms, 96 k-points, further k-points of its own for the field's response): 22 s on 16 vCPUs (Intel Xeon).", "phonopy, phonon spectrum and thermal properties from given force constants (12 atoms): 3 s on 4 vCPUs (AMD EPYC).", "phonopy, phonon density of states from given force constants (12 atoms): 2 s on 4 vCPUs (AMD EPYC).", "Together these used 8.2 vCPU-hours."]}}